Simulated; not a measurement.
{"formula": "FeSb2O4", "space_group": "P4_2/mbc", "property": "relaxed structure and formation energy", "method": {"name": "r²SCAN+U (U = 2.5 eV on Fe)", "program": "dft", "known_error": "On oxides and halides with a U in our tests, it missed measured formation enthalpies by 0.03 eV per atom and volumes by 1% on average. Its competing phases and elements may have used any of our builds. Put on one zero, their energies agreed within 0.13 meV per atom in nine of ten, but about one magnetic run in fifty ended in another state."}, "notes": ["The values with spin–orbit coupling rest on a further run, with no atom moved and the spins started along c. All the others leave it out.", "The hull is built from a list of measured and predicted phases of these elements, in the same method. Most of those were relaxed by a learned potential and then loosely by DFT, which in a few left the potential's cell as it was.", "The energies of the metals with a U, and of O₂, F₂ and Cl₂, each have a shift that is fitted to measured formation enthalpies.", "A label such as O1 counts that element's sites, in the structure's order.", "The formation energy is relative to Fe's fitted energy, rhombohedral Sb and O₂'s fitted energy.", "In our tests on oxides, the gap in r²SCAN with a U missed measured ones by 0.5 eV on average, and was about as often too wide as too narrow.", "r²SCAN+U can choose the wrong magnetic order, or give one to a crystal that really has none."], "caution": "Some of these results are doubtful; see the notes after them.", "structure": {"cell": {"a": 8.694, "c": 5.916}, "sites": [["Fe", "4d", 0, 0.5, 0.25], ["Sb", "8h", 0.1661, 0.1768, 0], ["O", "8g", 0.1793, 0.6793, 0.25], ["O", "8h", 0.1398, 0.3987, 0]], "relaxed_in": "r²SCAN+U (U = 2.5 eV on Fe)", "before_relaxation": {"source": "a measured one from the Crystallography Open Database", "space_group": "P4_2/mbc", "cell": {"a": 8.59, "c": 5.913}, "sites": [["Fe", "4d", 0, 0.5, 0.25], ["Sb", "8h", 0.1659, 0.1764, 0], ["O", "8g", 0.1794, 0.6794, 0.25], ["O", "8h", 0.1412, 0.3982, 0]]}}, "values": {"formation_energy_eV_per_atom": -1.514, "energy_above_hull_meV_per_atom": 0, "band_gap_eV": 1.6, "gap_is_direct": true, "least_direct_gap_eV": 1.6, "density_g_per_cm3": 5.4, "volume_Å3_per_atom": 15.97, "magnetic_order": "antiferromagnetic", "kind_of_order_is_decided_in_this_method": true, "net_moment_μB_per_formula_unit": 0.0, "formation_energy_with_spin_orbit_eV_per_atom": -1.505, "band_gap_with_spin_orbit_eV": 1.58, "dimensions_of_bonding": 3, "is_polar": false, "nearest_neighbours_Å": {"Sb–O": 1.94, "Fe–O": 2.11}, "neighbours": {"Fe": "6 O (4 at 2.11 and 2 at 2.20 Å) [FeO₆ octahedron, angles 84 to 96°]", "Sb": "3 O (1 at 1.94 and 2 at 2.00 Å) [SbO₃ trigonal pyramid]", "O1": "2 Sb at 2.00 Å (124° apart) and 1 Fe at 2.20 Å", "O2": "1 Sb at 1.94 Å and 2 Fe at 2.11 Å"}, "shortest_distances_of_other_pairs_Å": {"Fe–Fe": 2.96, "Fe–Sb": 3.49, "Sb–Sb": 3.53}, "lowest_mixture_of_other_formulas": [{"formula": "Sb2O3", "space_group": "Fd-3m", "share_of_atoms": 0.635, "formation_energy_eV_per_atom": -1.495, "structure_is_from": "the Materials Project"}, {"formula": "Fe3O4", "space_group": "Imma", "share_of_atoms": 0.333, "formation_energy_eV_per_atom": -1.65, "structure_is_from": "the Materials Project"}, {"formula": "Sb", "share_of_atoms": 0.032}], "energy_above_that_mixture_meV_per_atom": -15}, "measured": ["Measured at an unlisted temperature: a = 8.590 Å and c = 5.913 Å (Tschermaks Mineralogische und Petrographische Mitteilungen 22, 236, 1975; COD 9009583). The relaxed volume is 2.5% larger. In the measured cell, the relaxed fractional coordinates put every atom within 0.02 Å of its measured place.", "The measured magnetic order is antiferromagnetic, in a mainly A-type pattern, by neutron diffraction, on a powder, at low temperature (Whitaker et al., Journal of Materials Chemistry, 2011).", "The measured ordered moment of its Fe atoms is about 3.8 μB, at 4.2 K, by neutron diffraction, on a powder (Gonzalo et al., Physical Review, 1966).", "The measured Néel temperature is 45 K, by magnetometry and neutron diffraction, on a powder (Whitaker et al., Journal of Materials Chemistry, 2011).", "The measured standard entropy is 26.73 J/(K·mol of atoms), by relaxation calorimetry (Majzlan et al., Physics and Chemistry of Minerals, 2023).", "The measured highest Raman-active phonon that isn't an LO mode is 709 cm⁻¹, by polarised Raman scattering, on a natural single crystal (Bahfenne et al., American Mineralogist, 2011).", "The measured quadrupole splitting of its Fe atoms is 2.11 mm/s, at 298 K, by Mössbauer spectroscopy, on a polycrystal (Bayliss et al., Journal of Physics: Conference Series, 2010).", "A real order can be non-collinear, or repeat over a longer distance than any of the few arrangements that are calculated.", "An ordered moment that is measured by neutrons includes the orbital part, and in an antiferromagnet is lowered by zero-point fluctuations of the spins, while a calculated one is the spin within a sphere.", "Measured: density 5.53 g/cm³ (schafarzikite, single crystal).", "Measured: volume 15.60 Å³/atom (diffraction).", "Measured: volume 15.58 Å³/atom (diffraction)."], "notes_on_the_results": {"notes": ["A learned potential took the relaxation's first steps, and DFT finished it. Its relaxation looked for no distortion of lower symmetry, except any that an order of spins or orbitals brings. A separate calculation of its harmonic phonons, in the same method, gave an imaginary mode. That may mean that the crystal would distort at 0 K, but in a metal or a magnet it can also be only an error of that calculation. These values are for the structure as given.", "Through its 6 O, Fe shares edges with 2 Fe, and corners with 8 Sb. Through its 3 O, Sb shares corners with 4 Fe and 2 Sb (Sb–O–Sb 124°).", "Another structure of this formula, one from the Materials Project in space group P2_1/c, is level with the crystal, and has nearly the same volume.", "The relaxed crystal is itself among the listed phases, one from the Materials Project, and the Materials Project or the COD lists a sample in its space group.", "Occupations of the d shells' natural orbitals, out of 1 for each spin, with U = 2.5 eV on Fe: Fe, majority 1.00 × 3, 0.99 × 2 and minority 0.98, 0.12, 0.08, 0.03 × 2.", "The electrons with a U may settle in several states, and this is the lowest that a search found in this cell.", "The band gap is direct, at Γ."]}, "run_times": {"relaxation_and_ground_state": ["The learned potential PET-OMat, first guess at the structure, which DFT may not use (28 atoms): 13 s on 4 vCPUs (AMD EPYC).", "r²SCAN+U single point, 2 runs (28 atoms, 24 k-points, spin-polarised): 38 to 58 s each on 4 vCPUs (AMD EPYC).", "r²SCAN+U search for the lowest filling of the orbitals, 2 runs (28 atoms, 8 k-points, spin-polarised, light settings): 21 s to 15 min each on 4 vCPUs (AMD EPYC).", "r²SCAN+U single point, 11 runs (28 atoms): from 13 s (24 k-points, light settings) to 32 s (24 k-points, spin-polarised, light settings) on 4 vCPUs (AMD EPYC), summing to 4.2 min.", "r²SCAN+U single point, 7 runs (spin-polarised): from 15 s (56 atoms, 18 k-points, light settings) to 25 s (28 atoms, 90 k-points) on 16 vCPUs (AMD EPYC), summing to 2.0 min.", "r²SCAN+U relaxation, 2 runs (28 atoms, spin-polarised): 16 s (24 k-points, 6 steps) and 51 s (90 k-points, 5 steps) on 16 vCPUs (AMD EPYC).", "r²SCAN+U single point with band energies, 3 runs (28 atoms, spin-polarised): from 18 s (16 k-points, bands at 10 k-points) to 67 s (90 k-points, bands at 58 k-points) on 16 vCPUs (AMD EPYC), summing to 1.8 min.", "r²SCAN+U+SOC single point with band energies (28 atoms, 16 k-points, bands at 10 k-points): 2.5 min on 16 vCPUs (AMD EPYC).", "Together these used 3.4 vCPU-hours."]}}